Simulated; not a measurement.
{"formula": "Ca2CdAs2", "space_group": "Cmc2_1", "property": "Seebeck coefficient against doping and temperature", "of": {"carriers": "electrons"}, "method": {"name": "Boltzmann equation at a constant relaxation time, on HSE06's bands with spin–orbit coupling, as our own script fitted them to its levels and r²SCAN's", "program": "The DFT code and BoltzTraP2 26.3.1", "known_error": "In our only tests with gaps over 1 eV in r²SCAN, on three oxides and TiCoSb, whose gaps reach 2.2 eV, it fell short of all 14 measured coefficients, typically by a third. Our checks add no k-points between the lines that a note describes, so a value can occasionally be off by several times what they show, above all where many bands cross near an edge, as in a supercell."}, "notes": ["Each mass is that of one parabolic band with as many electrons and the same conductivity or Seebeck coefficient.", "The values without an axis are for grains of all orientations side by side.", "While one sign of carrier conducts, the coefficient depends on how the relaxation time changes with energy, and not on its length. The second set of values has scattering in proportion to the density of states, which in doped crystals missed measurements by more, nearly always falling short, and sometimes had the wrong sign.", "Doping only moves the Fermi level in the static crystal's bands, which is crude at 10²¹ per cm³. Phonon drag and polarons are left out, and whether the crystal can be so doped or so heated isn't calculated.", "The remaining notes are on the crystal's structure and ground state.", "The gap in r²SCAN+rVV10 is typically 20 to 30% too narrow, by our tests."], "structure": {"cell": {"a": 4.298, "b": 16.37, "c": 7.125}, "sites": [["Ca", "4a", 0, 0.0327, 0], ["Ca", "4a", 0, 0.2001, 0.3433], ["Cd", "4a", 0, 0.4015, 0.1643], ["As", "4a", 0, 0.1807, 0.7708], ["As", "4a", 0, 0.4356, 0.7879]], "relaxed_in": "r²SCAN+rVV10", "starting_structure": "a measured one from the Crystallography Open Database"}, "values": {"net_doping_per_cm3": [1e+18, 1e+19, 1e+20, 1e+21], "seebeck_coefficient_microvolt_per_K": {"300 K": [-261, -119, -78, -33], "600 K": [-423, -251, -144, -66], "900 K": [-545, -356, -204, -96]}, "seebeck_coefficient_with_scattering_by_density_of_states_microvolt_per_K": {"300 K": [-199, -40, 13, 7], "600 K": [-299, -115, 7, 6], "900 K": [-386, -194, -36, 7]}, "seebeck_coefficient_by_axis_microvolt_per_K": {"a": {"300 K": [-271, -150, -98, -28], "600 K": [-477, -305, -172, -57], "900 K": [-589, -397, -226, -84]}, "b": {"300 K": [-256, -104, -48, -64], "600 K": [-387, -211, -105, -107], "900 K": [-505, -317, -180, -137]}, "c": {"300 K": [-258, -107, -64, -24], "600 K": [-397, -222, -120, -58], "900 K": [-512, -323, -177, -91]}}, "conductivity_over_relaxation_time_1e18_per_ohm_m_s": {"300 K": [0.17, 1.5, 9.2, 43], "600 K": [0.13, 1.2, 8.0, 42], "900 K": [0.086, 0.82, 6.7, 39]}, "conductivity_over_relaxation_time_by_axis_1e18_per_ohm_m_s": {"a": {"300 K": [0.14, 1.4, 14, 87], "600 K": [0.14, 1.3, 13, 80], "900 K": [0.12, 1.2, 11, 71]}, "b": {"300 K": [0.19, 1.6, 6.2, 20], "600 K": [0.12, 1.0, 5.2, 23], "900 K": [0.067, 0.62, 4.2, 24]}, "c": {"300 K": [0.19, 1.6, 7.1, 24], "600 K": [0.12, 1.1, 6.1, 24], "900 K": [0.073, 0.69, 4.9, 23]}}, "undoped_seebeck_coefficient_microvolt_per_K": {"900 K": -394}, "undoped_seebeck_coefficient_with_scattering_by_density_of_states_microvolt_per_K": {"900 K": -774}, "undoped_seebeck_coefficient_by_axis_microvolt_per_K": {"a": {"900 K": -424}, "b": {"900 K": -308}, "c": {"900 K": -431}}, "undoped_conductivity_over_relaxation_time_1e18_per_ohm_m_s": {"900 K": 0.00025}, "undoped_conductivity_over_relaxation_time_by_axis_1e18_per_ohm_m_s": {"a": {"900 K": 0.00034}, "b": {"900 K": 0.0002}, "c": {"900 K": 0.0002}}, "undoped_carriers_of_each_sign_per_cm3": {"900 K": 2000000000000000.0}, "fermi_level_above_the_conduction_band_bottom_eV": {"300 K": [-0.01, 0.09, 0.23, 0.46], "600 K": [-0.1, 0.03, 0.2, 0.44], "900 K": [-0.24, -0.06, 0.14, 0.42]}, "conductivity_mass_in_electron_masses": {"300 K": [0.16, 0.18, 0.31, 0.65], "600 K": [0.22, 0.24, 0.35, 0.67], "900 K": [0.33, 0.34, 0.42, 0.72]}, "seebeck_mass_in_electron_masses": {"300 K": [0.16, 0.21, 0.58, 1.1], "600 K": [0.29, 0.34, 0.62, 1.1], "900 K": [0.5, 0.53, 0.71, 1.1]}, "highest_power_factor_over_relaxation_time_1e10_W_per_m_K2_s": {"300 K": 6.1, "600 K": 19, "900 K": 37}, "doping_at_that_power_factor_per_cm3": {"300 K": 2e+20, "600 K": 3e+20, "900 K": 6e+20}, "seebeck_coefficient_at_that_power_factor_microvolt_per_K": {"300 K": -65, "600 K": -101, "900 K": -116}, "with_a_coefficient_of_at_least_100_microvolt_per_K": {"highest_power_factor_over_relaxation_time_1e10_W_per_m_K2_s": {"300 K": 3.5}, "doping_at_that_power_factor_per_cm3": {"300 K": 3e+19}, "seebeck_coefficient_at_that_power_factor_microvolt_per_K": {"300 K": -100}}, "gap_of_these_bands_eV": 1.56}, "ground_state": {"method": "r²SCAN+rVV10", "program": "dft", "energy_above_hull_meV_per_atom": 0, "magnetic_order": "none"}, "notes_on_the_results": {"notes": ["The bands are r²SCAN's, corrected by a fit to HSE06's own levels at 42 k-points. Near the edges the fit misses a point that is left out of it by about 7 meV, on average.", "The bands have a gap of 1.56 eV, against a gap of 1.34 eV in r²SCAN with spin–orbit coupling.", "Within 0.3 eV of their bottom, the conduction bands have minima at Γ (one valley), at the zone-boundary point k = (0, 1, 0) (one valley, 0.15 eV higher) and at the zone-boundary point k = (0, 0, 0.5) (one valley, shared by 2 bands, 0.24 eV higher). Here k is in the reciprocal axes of the conventional cell. Valleys with a barrier of under 15 meV between them count as one. Where two bands cross, the interpolation can make the crossing look like a valley.", "The sums count the calculated bands' states within 1.2 eV of the band edges, with BoltzTraP2's limit on the Fermi function's argument (fd._FD_XMAX) set to 60. For the second set, our script finds the mean squared velocity at each energy in bins of 0.005 meV, on up to eight randomly shifted k-meshes.", "BoltzTraP2 interpolated the bands from 465 k-points that symmetry leaves distinct, and misses further points near the edges by about 1 meV. The crystal's lattice planes lie up to 8.2 Å apart, so each k-point near a band edge was put on a line of 12 across the zone, at right angles to those planes. As a check, the sums were repeated with lines of half as many, and with a Fourier series that is smoother from one line to the next, each time with other random shifts. That changes the given tables of Seebeck coefficients and conductivities by 5% or less, with a coefficient's size taken as at least 86 μV/K and at most 500.", "The undoped values hang on the gap, and the coefficient above all on the assumption that electrons and holes have the same relaxation time. At 900 K they hold only for a perfect crystal, since a real one's defects can outnumber so few carriers. At 300 and 600 K so few carriers cross the gap that they aren't given.", "The highest power factor is sought among the dopings of 10¹⁷ to 10²¹ per cm³ that give the coefficient the carriers' own sign, and leave the Fermi level within 0.5 eV of the gap. At 300 K its coefficient is under 100 μV/K in size, so the carriers' own conduction of heat would leave a poor thermoelectric."]}, "run_times": {"this_property": ["r²SCAN single point, 2 runs (10 atoms): 10 s (48 k-points) and 14 s (162 k-points) on 4 vCPUs.", "r²SCAN single point with band energies, 2 runs (10 atoms, 48 k-points): 16 s (bands at 4 k-points) and 24 s (bands at 66 k-points) on 4 vCPUs (Intel Xeon).", "r²SCAN+SOC single point with band energies, 8 runs (10 atoms, 48 k-points): from 10 s (bands at 4 k-points) to 63 s (bands at 74 k-points) on 16 vCPUs, summing to 3.2 min.", "Gaussian-process model of a hybrid's correction to the bands, 3 runs: 1 to 2 s each on 4 vCPUs (AMD EPYC), summing to 4 s.", "HSE06+SOC single point with band energies, 4 runs (10 atoms, 36 k-points, light settings): from 1.9 min (bands at 9 k-points) to 3.5 min (bands at 6 k-points) on 32 vCPUs, summing to 10 min.", "r²SCAN+SOC single point with band energies, 3 runs (10 atoms, 48 k-points): from 2.0 min to 2.2 min (both of those: bands at 100 k-points) on 16 vCPUs (Intel Xeon), summing to 6.2 min.", "BoltzTraP2, band interpolation and Boltzmann transport, 3 runs (10 atoms, 18 bands): from 28 s to 46 s (both of those: 465 irreducible k-points) on 4 vCPUs (AMD EPYC), summing to 2.0 min.", "BoltzTraP2, band interpolation and search for valleys (10 atoms, 18 bands, 172 irreducible k-points): 13 s on 4 vCPUs (AMD EPYC).", "Together these used 8.2 vCPU-hours."]}}